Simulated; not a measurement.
{"formula": "RbNaSiS3", "space_group": "P-1", "property": "spin–orbit splittings at the band edges", "method": {"name": "r²SCAN with spin–orbit coupling", "program": "dft", "known_error": "In our tests on 11 semiconductors with no atom heavier than tellurium, r²SCAN's split-off energies were typically 5% under the measured ones (in Carrier and Wei, arXiv:cond-mat/0403409), while its gaps are usually too narrow, and its spin splittings have had only one test against measurement (Sakano et al., arXiv:1205.3005)."}, "notes": ["The bands, and so the gap, were made self-consistent with spin–orbit coupling, with no atom moved.", "The crystal has an inversion, which with time reversal keeps every level twofold, so no band's spins are split.", "Coordinates of k are in the reciprocal axes of the conventional cell.", "The remaining notes are on the crystal's structure and ground state.", "The gap in r²SCAN+rVV10 is typically 20 to 30% too narrow, by our tests."], "structure": {"cell": {"a": 6.681, "b": 7.021, "c": 7.487, "alpha": 79.95, "beta": 74.74, "gamma": 65.15}, "sites": [["Rb", "2i", 0.196, 0.4355, 0.1903], ["Na", "2i", 0.4326, 0.7908, 0.3885], ["Si", "2i", 0.1385, 0.9342, 0.8097], ["S", "2i", 0.1775, 0.1501, 0.592], ["S", "2i", 0.2207, 0.9824, 0.0615], ["S", "2i", 0.3013, 0.6206, 0.7483]], "relaxed_in": "r²SCAN+rVV10", "starting_structure": "a calculated one from the Open Quantum Materials Database"}, "values": {"r²SCAN_gap_without_the_coupling_eV": 3.48, "r²SCAN_gap_with_the_coupling_eV": 3.48, "valence_top_at": "zone-boundary point k = (0.5, 0.5, 0)", "conduction_bottom_at": "near k = (0.21, −0.35, 0.06)", "valence_spin_splitting_meV": 0, "valence_spin_splitting_coefficient_α_eV_Å": 0, "conduction_spin_splitting_meV": 0, "conduction_spin_splitting_coefficient_α_eV_Å": 0}, "ground_state": {"method": "r²SCAN+rVV10", "program": "dft", "energy_above_hull_meV_per_atom": 10, "magnetic_order": "none"}, "notes_on_the_results": {"notes": ["Without the coupling, neither edge is a threefold level that lies clear of the other bands, so no split-off energy is given."]}, "run_times": {"this_property": ["r²SCAN single point (12 atoms, 36 k-points): 12 s on 4 vCPUs (Intel Xeon).", "r²SCAN single point (12 atoms, 140 k-points): 16 s on 16 vCPUs (Intel Xeon).", "r²SCAN single point with band energies, 2 runs (12 atoms, 36 k-points): 9 s (bands at 51 k-points) and 11 s (bands at 126 k-points) on 16 vCPUs (Intel Xeon).", "r²SCAN single point with band energies (12 atoms, 36 k-points, bands at 30 k-points): 17 s on 4 vCPUs (Intel Xeon).", "r²SCAN+SOC single point with band energies (12 atoms, 36 k-points, with a search for the band edges over many further k-points): 20 s on 16 vCPUs (Intel Xeon).", "Together these used 17 vCPU-minutes."]}}